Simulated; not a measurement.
{"formula": "La4CoO8", "space_group": "Cmmm", "property": "effective masses", "method": {"name": "r²SCAN+U without spin–orbit coupling or phonons, as the bare bands' conductivity masses, averaged over each edge's carriers at 300 K", "program": "The DFT code and BoltzTraP2 26.3.1"}, "notes": ["A carrier's mass is the harmonic mean over directions.", "The distance to the next band is the least at one k-point, among the states within 0.1 eV of the edge.", "A density-of-states mass is that of one band with both spins which would hold as many carriers.", "The moments are held in their order, which a real crystal may have lost at 300 K. Another order, even of nearly the same energy, can halve or double a heavy mass.", "These masses can depend strongly on the U, and with the same U two codes differed by a quarter in one of our tests. Real carriers in such a crystal may hop as small polarons, which are left out.", "Coordinates of k are in the reciprocal axes of the conventional cell.", "The remaining notes are on the crystal's structure and ground state.", "In our tests on oxides, the gap in r²SCAN with a U missed measured ones by 0.5 eV on average, and was about as often too wide as too narrow.", "r²SCAN+U can choose the wrong magnetic order, or give one to a crystal that really has none."], "caution": "Some of these results are doubtful; see the notes after them.", "structure": {"cell": {"a": 5.286, "b": 12.746, "c": 5.322}, "sites": [["La", "4i", 0, 0.3662, 0], ["La", "4j", 0, 0.1344, 0.5], ["Co", "2a", 0, 0, 0], ["O", "4i", 0, 0.1601, 0], ["O", "4j", 0, 0.3123, 0.5], ["O", "8o", 0.247, 0, 0.2375]], "relaxed_in": "r²SCAN+U (U = 2.3 eV on Co)", "starting_structure": "a calculated one from the Materials Project"}, "values": {"electron_mass_mₑ": 3.3, "electron_masses_by_direction_mₑ": {"along b": 1.9, "along a": 3.1, "along c": 17}, "electron_density_of_states_mass_mₑ": 2.2, "effective_density_of_conduction_states_at_300_K_per_cm3": 7.9e+19, "conduction_bottom_at": "zone-boundary point k = (0, 0, 0.5)", "distance_to_the_next_conduction_band_of_its_spin_eV": 1.34, "distance_to_the_conduction_bottom_of_the_other_spin_eV": 0.16, "hole_mass_mₑ": 3.8, "hole_masses_by_direction_mₑ": {"along a": 2.5, "along c": 4.6, "along b": 5.9}, "hole_density_of_states_mass_mₑ": 2.4, "effective_density_of_valence_states_at_300_K_per_cm3": 9.6e+19, "valence_top_at": "zone-boundary point k = (0, 0, 0.5)", "distance_to_the_next_valence_band_of_its_spin_eV": 0.27, "distance_to_the_valence_top_of_the_other_spin_eV": 0.05}, "ground_state": {"method": "r²SCAN+U", "program": "dft", "energy_above_hull_meV_per_atom": 66, "magnetic_order": "ferromagnetic", "kind_of_order_is_decided_in_this_method": false}, "notes_on_the_results": {"notes": ["HSE06 puts the conduction bottom in the other spin, so the electrons' masses may differ from these.", "The gap of these bands, 1.22 eV, is well under HSE06's, 2.39, but HSE06 can overstate the gaps of such compounds, so either may be the nearer.", "The remaining notes are on the crystal's structure and ground state.", "The magnetic order is undecided, since the lowest states are too close to rank with confidence."], "on_the_method": {"known_error": "We have no test on magnets or on bands as narrow as its electrons' and holes', whose masses depend strongly on the functional and the U, and whose real carriers often hop as small polarons."}}, "run_times": {"this_property": ["r²SCAN+U single point with band energies, 5 runs (13 atoms, 240 k-points, spin-polarised): from 15 s (bands at 62 k-points) to 40 s (bands at 320 k-points) on 16 vCPUs (AMD EPYC), summing to 2.4 min.", "BoltzTraP2, band interpolation and Boltzmann transport (13 atoms, 8 bands, 374 irreducible k-points): 6 s on 4 vCPUs (AMD EPYC).", "Together these used 39 vCPU-minutes."]}}